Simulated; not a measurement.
{"formula": "BaGe(SO4)2", "space_group": "R-3m", "property": "effective masses", "method": {"name": "r²SCAN without spin–orbit coupling or phonons, as the bare bands' conductivity masses, averaged over each edge's carriers at 300 K", "program": "The DFT code and BoltzTraP2 26.3.1", "known_error": "In our tests against HSE06 with spin–orbit coupling, r²SCAN's mean masses were 8% off for the electrons of 12 semiconductors and 13% off for the holes of nine, which were mostly too light."}, "notes": ["A carrier's mass is the harmonic mean over directions.", "The distance to the next band is the least at one k-point, among the states within 0.1 eV of the edge.", "Values are capped at 50 mₑ. A heavier mass is only rough, and the interpolation's noise can make it far too light.", "Coordinates of k are in the reciprocal axes of the conventional cell.", "The remaining notes are on the crystal's structure and ground state.", "The gap in r²SCAN is typically 20 to 30% too narrow, by our tests."], "structure": {"cell": {"a": 5.356, "c": 18.78}, "sites": [["Ba", "3a", 0, 0, 0], ["Ge", "3b", 0, 0, 0.5], ["S", "6c", 0, 0, 0.2278], ["O", "6c", 0, 0, 0.1501], ["O", "18h", 0.1504, 0.8496, 0.256]], "relaxed_in": "r²SCAN", "starting_structure": "a calculated one from the Alexandria database"}, "values": {"electron_mass_mₑ": 1.4, "electron_masses_by_direction_mₑ": {"in the ab plane": 0.95, "along c": "over 50"}, "electron_density_of_states_mass_mₑ": 6.6, "effective_density_of_conduction_states_at_300_K_per_cm3": 4.2e+20, "conduction_bottom_at": "zone-boundary point k = (0, 0.5, 1)", "distance_to_the_next_conduction_band_eV": 0.85, "hole_mass_mₑ": 1.8, "hole_masses_by_direction_mₑ": {"in the ab plane": 1.2, "along c": "over 50"}, "hole_density_of_states_mass_mₑ": 6.3, "effective_density_of_valence_states_at_300_K_per_cm3": 4e+20, "valence_top_at": "near k = (0.33, 0.33, 0.46)", "distance_to_the_next_valence_band_eV": 1.12}, "ground_state": {"method": "r²SCAN", "program": "dft", "energy_above_hull_meV_per_atom": 104, "magnetic_order": "none"}, "notes_on_the_results": {"notes": ["Electrons, whose edge lies at the zone-boundary point k = (0, 0.5, 1): 0.95 mₑ in the ab plane and 180 along c, with a harmonic mean of 1.43. Their density-of-states mass, with all bands and valleys, is 6.56 mₑ. At the edge's own wavevector, the next band lies 1.03 eV higher. Among the states within 0.1 eV of the edge, that vertical distance falls to about 0.85 eV.", "The valence band comes within 0.02 eV of its top at a point near k = (0.33, 0.33, 0) too.", "Holes, whose edge lies at a point near k = (0.33, 0.33, 0.46): 1.17 mₑ in the ab plane and 2000 along c, with a harmonic mean of 1.76. Their band comes within 0.02 eV of that edge at a point near k = (0.33, 0.33, 0). Their density-of-states mass, with all bands and valleys, is 6.33 mₑ. At the edge's own wavevector, the next band lies 1.27 eV lower. Among the states within 0.1 eV of the edge, that vertical distance falls to about 1.12 eV."]}, "run_times": {"this_property": ["r²SCAN single point with band energies, 2 runs (12 atoms, 108 k-points): 7 s (bands at 2 k-points) and 16 s (bands at 49 k-points) on 4 vCPUs (AMD EPYC).", "r²SCAN single point with band energies, 4 runs (12 atoms, 108 k-points): from 7 s (bands at 258 k-points) to 15 s (bands at 320 k-points) on 16 vCPUs (AMD EPYC), summing to 39 s.", "BoltzTraP2, band interpolation and Boltzmann transport (12 atoms, 2 bands, 537 irreducible k-points): 6 s on 4 vCPUs (AMD EPYC).", "Together these used 12 vCPU-minutes."]}}